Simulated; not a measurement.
{"formula": "CdAlAsSe", "space_group": "R3m", "property": "band gap's change with temperature", "method": {"name": "the non-adiabatic theory of Allen, Heine and Cardona, with r²SCAN's electrons and harmonic phonons from displaced atoms in a supercell, and a learned potential's thermal expansion", "program": "VASP 6.6.1, with our DFT code for the Born charges, the electronic permittivity and the expansion's effect on the gap; UPET 0.3.1 for the learned potentials; phonopy 4.13.0 to test the phonons; and our own scripts for the force constants, the longest polar waves, Fröhlich's estimate and the expansion", "known_error": "In our tests on tetrahedral group IV, III–V and II–VI semiconductors, 12 slopes near 300 K were typically 12% off measurement, mostly too gentle, and 15 zero-point shifts 40% off (most against the values in Miglio et al., arXiv:2011.12765), mostly too large in size, but other crystals may err far more: in LiH the method missed nearly all of the gap's measured fall from 0 to 300 K."}, "notes": ["Each shift, and each change of the cell, is from the static crystal, whose atoms are at rest. A band edge's shift is positive upward in energy. The edges' wave vectors are the ground state's, and a real or warm crystal may order its valleys otherwise. Excitons, spin–orbit coupling and the phonons' anharmonicity are left out.", "The thermal expansion is by the quasi-harmonic approximation to first order, in the learned potential PET-OMAD, on a structure that the potential relaxed and DFT didn't. Its strains are put on the cell that is given, and DFT gives their effect on the gap.", "Such potentials' expansions are typically 10 to 20% off measurement, and sometimes far more, and they often err on which axis expands more.", "The phonons were calculated in one supercell, of 108 atoms and with one wave vector for its electrons, and interpolated to a mesh of 28×28×28, with a correction for longer polar waves.", "The interpolation has the atoms' dipoles but not their quadrupoles, which overstates the piezoelectric coupling to sound, and can steepen the gap's fall by a few hundredths of a meV/K.", "The vibrations are calculated without rVV10, in the cell that was relaxed with it.", "Fröhlich's binding, αħω, is what the field of the polar phonons alone would give a carrier at its band edge, and is only for comparison. Its mass is the square of the mean of √m over directions and over the edge's bands, a polar phonon's energy from the edge.", "The gap at 300 K is the ground state's gap plus the shift, so it has that gap's error.", "The remaining notes are on the crystal's structure and ground state.", "The gap in r²SCAN+rVV10 is typically 20 to 30% too narrow, by our tests."], "structure": {"cell": {"a": 4.104, "c": 20.663}, "sites": [["Cd", "3a", 0, 0, 0], ["Al", "3a", 0, 0, 0.4935], ["As", "3a", 0, 0, 0.1254], ["Se", "3a", 0, 0, 0.6105]], "relaxed_in": "r²SCAN+rVV10", "starting_structure": "a calculated one, made by putting other elements into a structure from the Materials Project or the Crystallography Open Database and relaxing it with the learned potential PET-OMat"}, "values": {"slope_at_300_K_meV_per_K": -0.48, "zero_point_shift_meV": -85, "shift_at_300_K_meV": -186, "change_from_0_to_300_K_meV": -101, "band_gap_at_300_K_in_r²SCAN+rVV10_eV": 1.44, "by_vibrations_at_a_fixed_lattice": {"slope_at_300_K_meV_per_K": -0.4, "zero_point_shift_meV": -64, "shift_at_300_K_meV": -154}, "by_thermal_expansion": {"slope_at_300_K_meV_per_K": -0.08, "zero_point_shift_meV": -21, "shift_at_300_K_meV": -31}, "valence_edge_at_a_fixed_lattice": {"at": "Γ", "slope_at_300_K_meV_per_K": 0.21, "zero_point_shift_meV": 39, "shift_at_300_K_meV": 85}, "conduction_edge_at_a_fixed_lattice": {"at": "Γ", "slope_at_300_K_meV_per_K": -0.19, "zero_point_shift_meV": -24, "shift_at_300_K_meV": -69}, "frohlich_coupling": {"hole": 0.58, "electron": 0.27}, "frohlich_binding_meV": {"hole": 18, "electron": 9}, "frohlich_mass_m_e": {"hole": 0.55, "electron": 0.12}, "mean_electronic_permittivity": 7.4, "mean_static_permittivity": 10.2, "mean_polar_phonon_meV": 31, "mean_phonon_meV": 22, "rms_displacement_along_one_axis_pm": {"Al": {"0 K": 5.3, "300 K": 10.1}, "As": {"0 K": 4.2, "300 K": 9.7}, "Se": {"0 K": 4.4, "300 K": 11.5}, "Cd": {"0 K": 4.6, "300 K": 13.5}}, "volume_change_in_a_learned_potential_percent": {"0 K": 0.42, "300 K": 0.61}, "axes_change_at_300_K_in_a_learned_potential_percent": {"a": 0.2, "c": 0.2}}, "ground_state": {"method": "r²SCAN+rVV10", "program": "our DFT code", "energy_above_hull_meV_per_atom": 11, "band_gap_eV": 1.62, "magnetic_order": "none"}, "notes_on_the_results": {"notes": ["A second learned potential, PET-MAD, gives its own expansion, likewise of a structure that it relaxed, which moves the gap by −17 meV at 0 K and −23 meV at 300 K, with a slope of −0.054 meV/K.", "Halving that mesh moves the shifts at 0 and 300 K by 6 and 2 meV, and the slope by 0.02 meV/K.", "In VASP's runs for the vibrations, the gap between the wave vectors of the ground state's edges is 1.65 eV before any shift."]}, "run_times": {"this_property": ["Our DFT code, r²SCAN single point (4 atoms, 196 k-points): 5 s on 4 vCPUs (AMD EPYC).", "Our DFT code, r²SCAN DFPT permittivity and Born charges with their ground state (4 atoms, 196 k-points, 9×9×9 k-mesh for the density and further k-points of its own for the field's response): 51 s on 4 vCPUs (AMD EPYC).", "The learned potential PET-OMAD, relaxation, and quasi-harmonic phonons in supercells (4-atom unit cell): 37 s on 4 vCPUs (AMD EPYC).", "Our DFT code, r²SCAN+rVV10 single point, 7 runs (4 atoms, 400 k-points): 7 to 11 s each on 4 vCPUs (AMD EPYC), summing to 57 s.", "Our DFT code, r²SCAN+rVV10 single point with band energies, 7 runs (4 atoms, 108 k-points, bands at 39 k-points): 5 to 8 s each on 4 vCPUs (AMD EPYC), summing to 44 s.", "The learned potential PET-MAD, relaxation, and quasi-harmonic phonons in supercells (4-atom unit cell): 55 s on 4 vCPUs (AMD EPYC)."]}}